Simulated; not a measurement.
{"material": "amorphous Zr₀.₆Al₀.₄O₁.₈ on monolayer WS₂", "family": "amorphous insulators on monolayer channels", "design": {"channel": "WS2", "host": "Zr", "guest": "Al", "share": 0.4, "nitrogen": 0}, "what": "one periodic stack of amorphous Zr₀.₆Al₀.₄O₁.₈ and monolayer WS₂, with two interfaces", "formula": "Al16W12Zr24H8O76S24", "method": "A stack is periodic, with one perfect trigonal prismatic sheet of 12 formula units between the two faces of a film of the insulator. The film was melted and quenched alone by the learned potential PET-MAD, with every mass set to 25 u, and four hydrogens on each face, which extra anions balance (two H₂O in an oxide). Restraints kept it within 21 Å, the anions apart, and each hydrogen on an anion near its face. That potential, with D3's dispersion, laid the sheet on the film and set the stack's height. Then r²SCAN+rVV10 relaxed its atoms for up to about eight steps at Γ, and r²SCAN at one other k-point lined up the sheet and the film's middle by the potentials at their atoms. The insulator's edges are medians over 6 cells of the glass alone, which PET-MAD quenched and r²SCAN relaxed. They are from PBE0 with 1/ε∞ of exact exchange, in one snapshot of PET-MAD's zero-point and 300 K vibrations. The sheet is cut from the 2H crystal, as r²SCAN+rVV10 relaxes that. Its edges are the free sheet's in HSE06, each moved as spin–orbit coupling moves r²SCAN's. The code is our DFT code, but for the crystal, the spin–orbit shifts and the glass's ε∞, which are VASP's.", "check_against_measurements": {"summary": "This method failed its check, against 20 barriers for holes by photoemission on MoS₂ and WS₂ of one or more layers. A change of insulator was 1.31 eV off (root mean square), where 0.5 was allowed and predicting no change gives 1.28. The values were 1.0 eV off, and the worst, one each of TiO₂ and ZnO, 2.5 eV. Three changes of channel on silica were 0.95 eV off, against 0.57. Six conduction edges by internal photoemission were from 0.4 eV too low to 1.4 eV too high. These figures are from before hydrogen was tethered to the anions in the melt. The channel's gap, which the barrier for electrons subtracts, is unchecked, as are the density, the permittivity and the bonds.", "properties": {}}, "caveats": ["The barriers rest on the dipoles of the film's faces, which the potential and the assumed amount of hydrogen set, and the standard errors leave that out. The potential feels no long-range field, and nothing keeps a film unpolarised. So a stack's barriers are for the film's middle, between faces whose own can differ by 2 eV. An insulator that is grown on a sheet may meet it quite differently, and its screening of the sheet's gap isn't included.", "A stack has a gap if r²SCAN gives it over 0.3 eV at its one k-point. The others are averaged in, and the mean is unsound if they are the majority.", "By our own rule, a cell is partly crystallised if its cations' strongest Bragg peak is over half a perfect crystal's. Glassy ones have 0.15 to 0.4 of it, and some lie between.", "The hybrid's gaps of these glasses can miss those of real films by about 2 eV either way. Silica's is 9.9 eV against a measured 8.9 (Afanas'ev and Stesmans, 2000).", "The quick quench leaves defects in some films, such as molecules of water, or silicon with under four anions."], "against_photoemission": "This very pair wasn't compared. In the check's ZrO₂ on monolayer WS₂, the barrier for holes is 0.57 eV below one group's measured value. This design may miss by another amount.", "this_stack": {"electron_barrier_ev": 1.74, "hole_barrier_ev": 2.251, "r2scan_gap_at_one_k_point_ev": 2.46}, "mean_of_all_stacks": {"electron_barrier_ev": 1.717, "hole_barrier_ev": 2.273, "percent_with_a_gap": 100.0}, "partly_crystallised": false, "strongest_bragg_peak_of_the_cations": 0.234, "closest_pair_across_without_hydrogen": {"atoms": "S–O", "angstrom": 3.11}, "hydrogens_on_no_anion": 0, "quench_ps": 14.4, "structure_from_learned_potential": {"lattice_angstrom": [[10.97, 0.0, 0.0], [-5.485, 9.5, 0.0], [0.0, 0.0, 25.237]], "sites_fractional": [["W", 0.1826, 0.6651, 0.0571], ["S", 0.8494, 0.332, 0.9949], ["S", 0.8481, 0.33, 0.1186], ["W", 0.3493, 0.9981, 0.0567], ["S", 0.0165, 0.6645, 0.995], ["S", 0.0163, 0.6655, 0.119], ["W", 0.1822, 0.1648, 0.0566], ["S", 0.8482, 0.83, 0.9951], ["S", 0.8502, 0.8335, 0.1189], ["W", 0.3476, 0.4968, 0.0579], ["S", 0.0159, 0.1656, 0.9945], ["S", 0.0147, 0.1643, 0.1183], ["W", 0.5157, 0.8327, 0.0571], ["S", 0.1835, 0.4993, 0.9954], ["S", 0.1816, 0.4985, 0.1192], ["W", 0.5152, 0.3306, 0.0573], ["S", 0.1824, 0.9979, 0.9948], ["S", 0.1824, 0.9984, 0.1185], ["W", 0.6839, 0.6648, 0.0582], ["S", 0.3496, 0.3326, 0.9953], ["S", 0.3484, 0.3304, 0.1191], ["W", 0.849, 0.9979, 0.0561], ["S", 0.5165, 0.6643, 0.9978], ["S", 0.5152, 0.6655, 0.1193], ["W", 0.6823, 0.1643, 0.0563], ["S", 0.3495, 0.8313, 0.9952], ["S", 0.3493, 0.8323, 0.119], ["W", 0.8499, 0.4983, 0.0573], ["S", 0.5157, 0.1652, 0.9948], ["S", 0.5164, 0.1642, 0.1187], ["W", 0.0157, 0.8311, 0.0568], ["S", 0.6828, 0.4985, 0.9964], ["S", 0.6821, 0.4966, 0.1194], ["W", 0.0157, 0.3319, 0.0569], ["S", 0.6815, 0.9975, 0.9941], ["S", 0.6834, 0.9981, 0.1175], ["O", 0.5779, 0.241, 0.2868], ["O", 0.0628, 0.2635, 0.4787], ["O", 0.9003, 0.8976, 0.7483], ["O", 0.1461, 0.5423, 0.5252], ["O", 0.8857, 0.3738, 0.2544], ["Al", 0.5827, 0.0357, 0.8129], ["Al", 0.3503, 0.4291, 0.6902], ["O", 0.6743, 0.9734, 0.7746], ["Zr", 0.4138, 0.1641, 0.7382], ["Al", 0.1639, 0.2343, 0.7805], ["Zr", 0.4754, 0.5622, 0.3905], ["O", 0.5197, 0.4199, 0.4448], ["Zr", 0.599, 0.9274, 0.431], ["O", 0.564, 0.509, 0.6042], ["Zr", 0.6702, 0.3259, 0.4625], ["O", 0.7966, 0.4347, 0.6076], ["Zr", 0.2257, 0.7562, 0.5038], ["Zr", 0.3646, 0.0167, 0.4064], ["O", 0.1889, 0.3934, 0.6618], ["O", 0.6138, 0.6209, 0.7881], ["O", 0.4201, 0.313, 0.6825], ["O", 0.2091, 0.0796, 0.4267], ["O", 0.7993, 0.0881, 0.6843], ["O", 0.872, 0.6821, 0.3924], ["Zr", 0.0065, 0.2168, 0.6603], ["O", 0.4343, 0.2138, 0.3775], ["Zr", 0.4245, 0.8094, 0.7302], ["O", 0.2908, 0.4258, 0.5661], ["O", 0.0357, 0.7187, 0.5339], ["Zr", 0.0242, 0.0515, 0.4495], ["O", 0.5318, 0.7041, 0.5693], ["Zr", 0.2601, 0.7306, 0.328], ["O", 0.6019, 0.7748, 0.3952], ["Zr", 0.7745, 0.6684, 0.7386], ["O", 0.6531, 0.225, 0.8096], ["O", 0.071, 0.5591, 0.6211], ["O", 0.8286, 0.3275, 0.5118], ["O", 0.4019, 0.872, 0.458], ["Al", 0.6911, 0.7963, 0.5344], ["O", 0.5145, 0.9309, 0.8677], ["O", 0.2695, 0.3589, 0.4013], ["O", 0.5256, 0.0018, 0.3697], ["Zr", 0.1763, 0.465, 0.4377], ["O", 0.8173, 0.8177, 0.581], ["O", 0.2248, 0.7033, 0.8817], ["Al", 0.6528, 0.0837, 0.6534], ["O", 0.7062, 0.1155, 0.5876], ["O", 0.9681, 0.4445, 0.7161], ["O", 0.0538, 0.6007, 0.3152], ["O", 0.2184, 0.2997, 0.8458], ["O", 0.4252, 0.6099, 0.6676], ["Al", 0.1559, 0.2641, 0.5382], ["O", 0.9849, 0.3767, 0.3955], ["O", 0.7201, 0.9477, 0.5004], ["O", 0.4955, 0.926, 0.6596], ["O", 0.7097, 0.4805, 0.6977], ["O", 0.9871, 0.7184, 0.7154], ["O", 0.5659, 0.342, 0.5376], ["O", 0.444, 0.1391, 0.5999], ["O", 0.6685, 0.6639, 0.4897], ["Zr", 0.319, 0.9312, 0.6189], ["Zr", 0.9377, 0.5104, 0.5523], ["Zr", 0.4835, 0.4873, 0.5223], ["O", 0.7831, 0.1663, 0.3245], ["O", 0.8912, 0.062, 0.4014], ["O", 0.2059, 0.1047, 0.7596], ["O", 0.5631, 0.4377, 0.8798], ["Al", 0.3997, 0.1582, 0.5319], ["Zr", 0.0145, 0.8864, 0.5614], ["O", 0.3126, 0.2569, 0.5073], ["Al", 0.8333, 0.0168, 0.7452], ["O", 0.6772, 0.0645, 0.2237], ["O", 0.004, 0.2515, 0.5809], ["Zr", 0.4354, 0.5014, 0.819], ["O", 0.2427, 0.7204, 0.6939], ["O", 0.4774, 0.1417, 0.4729], ["Al", 0.6268, 0.3704, 0.8299], ["O", 0.6176, 0.2092, 0.6893], ["Al", 0.578, 0.3441, 0.3402], ["O", 0.2172, 0.8557, 0.3687], ["Al", 0.8568, 0.2, 0.389], ["Al", 0.3474, 0.2663, 0.4287], ["Al", 0.3926, 0.7541, 0.8595], ["O", 0.3957, 0.869, 0.2774], ["Zr", 0.2595, 0.5714, 0.6038], ["Zr", 0.8315, 0.1547, 0.5287], ["Al", 0.0578, 0.6147, 0.6869], ["O", 0.729, 0.384, 0.3838], ["O", 0.8244, 0.5324, 0.4808], ["O", 0.7026, 0.7351, 0.6825], ["Zr", 0.5958, 0.3521, 0.6248], ["O", 0.2963, 0.4037, 0.7569], ["O", 0.2589, 0.9651, 0.5376], ["O", 0.0519, 0.0679, 0.6529], ["O", 0.313, 0.6032, 0.3681], ["O", 0.7301, 0.1528, 0.442], ["O", 0.2901, 0.003, 0.6902], ["O", 0.1034, 0.8579, 0.6277], ["O", 0.7799, 0.4975, 0.7971], ["O", 0.4283, 0.6178, 0.8844], ["O", 0.1225, 0.6308, 0.4348], ["O", 0.3952, 0.6853, 0.7939], ["O", 0.9392, 0.856, 0.4787], ["O", 0.0559, 0.0753, 0.5342], ["Al", 0.5868, 0.6671, 0.6309], ["Zr", 0.9478, 0.5567, 0.3837], ["Zr", 0.5736, 0.0609, 0.2881], ["O", 0.4358, 0.9821, 0.7674], ["O", 0.9995, 0.1802, 0.7512], ["Al", 0.8205, 0.6828, 0.457], ["O", 0.3207, 0.7717, 0.5759], ["O", 0.3812, 0.5585, 0.47], ["O", 0.5489, 0.4864, 0.337], ["O", 0.4713, 0.3195, 0.794], ["Zr", 0.0804, 0.9392, 0.7024], ["Zr", 0.7768, 0.3698, 0.7388], ["H", 0.8371, 0.2459, 0.2997], ["H", 0.9513, 0.4635, 0.2718], ["H", 0.7956, 0.3699, 0.2525], ["H", 0.7724, 0.1347, 0.2156], ["H", 0.2077, 0.7762, 0.8938], ["H", 0.4514, 0.6129, 0.9211], ["H", 0.6155, 0.4898, 0.9106], ["H", 0.1933, 0.2509, 0.879]]}, "structure_after_r2scan": {"lattice_angstrom": [[10.97, 0.0, 0.0], [-5.485, 9.5, 0.0], [0.0, 0.0, 25.237]], "sites_fractional": [["W", 0.2147, 0.6079, 0.0579], ["S", 0.881, 0.2744, 0.9955], ["S", 0.8807, 0.2736, 0.1198], ["W", 0.3813, 0.9414, 0.0573], ["S", 0.048, 0.6073, 0.9957], ["S", 0.048, 0.608, 0.1201], ["W", 0.2146, 0.1076, 0.0574], ["S", 0.8813, 0.7741, 0.9954], ["S", 0.8815, 0.7749, 0.1198], ["W", 0.3801, 0.4401, 0.058], ["S", 0.0478, 0.108, 0.9953], ["S", 0.0477, 0.1074, 0.1195], ["W", 0.5483, 0.7755, 0.0582], ["S", 0.2142, 0.4413, 0.9955], ["S", 0.214, 0.4408, 0.1201], ["W", 0.5473, 0.2743, 0.0574], ["S", 0.2143, 0.9406, 0.9951], ["S", 0.2147, 0.9413, 0.1196], ["W", 0.7154, 0.6078, 0.058], ["S", 0.3805, 0.2745, 0.9952], ["S", 0.3808, 0.2737, 0.1199], ["W", 0.8807, 0.9408, 0.0573], ["S", 0.5479, 0.6078, 0.9968], ["S", 0.5479, 0.6075, 0.12], ["W", 0.7141, 0.1075, 0.0575], ["S", 0.3817, 0.7744, 0.9961], ["S", 0.3814, 0.7755, 0.1202], ["W", 0.8815, 0.441, 0.0579], ["S", 0.5478, 0.1081, 0.9951], ["S", 0.5472, 0.108, 0.1194], ["W", 0.0479, 0.7742, 0.0576], ["S", 0.7154, 0.4412, 0.9956], ["S", 0.7141, 0.4404, 0.1199], ["W", 0.0477, 0.2745, 0.0576], ["S", 0.7138, 0.9409, 0.9952], ["S", 0.7153, 0.9417, 0.12], ["O", 0.568, 0.2496, 0.2863], ["O", 0.0552, 0.2807, 0.4779], ["O", 0.8871, 0.9158, 0.7482], ["O", 0.1365, 0.5585, 0.5258], ["O", 0.916, 0.3788, 0.2546], ["Al", 0.5727, 0.0606, 0.8139], ["Al", 0.3353, 0.4452, 0.6905], ["O", 0.6616, 0.997, 0.7743], ["Zr", 0.3997, 0.1849, 0.739], ["Al", 0.1507, 0.255, 0.7809], ["Zr", 0.4661, 0.5729, 0.3893], ["O", 0.512, 0.4361, 0.4445], ["Zr", 0.5905, 0.9407, 0.4299], ["O", 0.554, 0.526, 0.6034], ["Zr", 0.6597, 0.3422, 0.4618], ["O", 0.7857, 0.451, 0.6067], ["Zr", 0.2184, 0.7736, 0.504], ["Zr", 0.3573, 0.0319, 0.4047], ["O", 0.1732, 0.4084, 0.6619], ["O", 0.5962, 0.6382, 0.7859], ["O", 0.4072, 0.3313, 0.6828], ["O", 0.2009, 0.0934, 0.4252], ["O", 0.7875, 0.1021, 0.6836], ["O", 0.8637, 0.6984, 0.3926], ["Zr", 0.9933, 0.2294, 0.6594], ["O", 0.4282, 0.2298, 0.3767], ["Zr", 0.41, 0.8331, 0.733], ["O", 0.28, 0.4395, 0.5664], ["O", 0.027, 0.7346, 0.5336], ["Zr", 0.0187, 0.0703, 0.4494], ["O", 0.5218, 0.7202, 0.5688], ["Zr", 0.2523, 0.745, 0.3274], ["O", 0.5916, 0.7854, 0.3956], ["Zr", 0.7608, 0.6874, 0.738], ["O", 0.6416, 0.2493, 0.8098], ["O", 0.06, 0.5763, 0.6214], ["O", 0.8177, 0.3427, 0.5114], ["O", 0.3947, 0.8907, 0.4575], ["Al", 0.6816, 0.812, 0.5345], ["O", 0.5083, 0.9563, 0.8688], ["O", 0.2628, 0.3724, 0.4011], ["O", 0.5153, 0.011, 0.3679], ["Zr", 0.1684, 0.4804, 0.4366], ["O", 0.8111, 0.8376, 0.5799], ["O", 0.2181, 0.7248, 0.8832], ["Al", 0.6412, 0.1012, 0.6545], ["O", 0.6941, 0.1335, 0.5883], ["O", 0.9559, 0.4651, 0.7165], ["O", 0.0453, 0.6139, 0.3158], ["O", 0.2042, 0.321, 0.8461], ["O", 0.4095, 0.6226, 0.6659], ["Al", 0.1452, 0.2804, 0.5378], ["O", 0.9749, 0.3915, 0.396], ["O", 0.7058, 0.9619, 0.5009], ["O", 0.4836, 0.9443, 0.6614], ["O", 0.6966, 0.4985, 0.697], ["O", 0.9737, 0.7368, 0.7147], ["O", 0.5557, 0.3567, 0.5377], ["O", 0.4317, 0.156, 0.6006], ["O", 0.6603, 0.6783, 0.4906], ["Zr", 0.3081, 0.9473, 0.6201], ["Zr", 0.9287, 0.5259, 0.5519], ["Zr", 0.4724, 0.5023, 0.5222], ["O", 0.7738, 0.1772, 0.3255], ["O", 0.8764, 0.0756, 0.4043], ["O", 0.1929, 0.1252, 0.7596], ["O", 0.5541, 0.4654, 0.8795], ["Al", 0.3895, 0.1742, 0.5321], ["Zr", 0.0071, 0.9035, 0.5612], ["O", 0.3025, 0.2727, 0.5066], ["Al", 0.8203, 0.0354, 0.7456], ["O", 0.678, 0.077, 0.2241], ["O", 0.9916, 0.2669, 0.5799], ["Zr", 0.4214, 0.5237, 0.8198], ["O", 0.2304, 0.7432, 0.6948], ["O", 0.4629, 0.1606, 0.4715], ["Al", 0.6142, 0.3941, 0.8295], ["O", 0.6079, 0.2279, 0.6896], ["Al", 0.5712, 0.3574, 0.3384], ["O", 0.209, 0.8697, 0.3684], ["Al", 0.8452, 0.2155, 0.3902], ["Al", 0.3412, 0.2794, 0.4289], ["Al", 0.3873, 0.7794, 0.8625], ["O", 0.3861, 0.8809, 0.276], ["Zr", 0.2456, 0.5846, 0.6037], ["Zr", 0.8167, 0.1689, 0.5289], ["Al", 0.0461, 0.634, 0.6869], ["O", 0.721, 0.4001, 0.3831], ["O", 0.8158, 0.5481, 0.48], ["O", 0.6895, 0.7532, 0.6812], ["Zr", 0.5852, 0.3692, 0.6247], ["O", 0.2828, 0.4245, 0.7572], ["O", 0.25, 0.9815, 0.5376], ["O", 0.042, 0.0833, 0.6517], ["O", 0.302, 0.6148, 0.3679], ["O", 0.7148, 0.1679, 0.4417], ["O", 0.2789, 0.022, 0.691], ["O", 0.0935, 0.8732, 0.6279], ["O", 0.7665, 0.5209, 0.7961], ["O", 0.429, 0.6474, 0.8865], ["O", 0.1159, 0.6473, 0.435], ["O", 0.3842, 0.7087, 0.796], ["O", 0.9313, 0.8738, 0.4783], ["O", 0.0472, 0.0922, 0.5339], ["Al", 0.5711, 0.6808, 0.6308], ["Zr", 0.9398, 0.5731, 0.3842], ["Zr", 0.5668, 0.0723, 0.2862], ["O", 0.423, 0.0055, 0.7694], ["O", 0.9866, 0.1987, 0.7509], ["Al", 0.8124, 0.6998, 0.4572], ["O", 0.3089, 0.7875, 0.5768], ["O", 0.3709, 0.5732, 0.47], ["O", 0.5401, 0.4991, 0.3358], ["O", 0.4563, 0.34, 0.795], ["Zr", 0.0689, 0.9563, 0.7027], ["Zr", 0.7653, 0.3905, 0.739], ["H", 0.8348, 0.2506, 0.2994], ["H", 0.9649, 0.4708, 0.2727], ["H", 0.8397, 0.3772, 0.2354], ["H", 0.7752, 0.1054, 0.2193], ["H", 0.1848, 0.7899, 0.8878], ["H", 0.4565, 0.636, 0.9217], ["H", 0.6144, 0.5314, 0.9058], ["H", 0.1771, 0.2713, 0.8792]]}, "definitions": "The barrier for holes is the channel's valence edge less the insulator's, and that for electrons is the insulator's conduction edge less the channel's. By our own rule, the glass's valence edge passes over one filled level for every 20 anions, which in oxides usually puts it 0.2 to 0.7 eV under the highest, and with nitrogen can put it further. Its conduction edge passes over up to as many empty levels that are spread over fewer than ten atoms.", "run_times": ["r²SCAN and HSE06 on the channel in our DFT code, 2 runs (3 to 12 atoms): 22 to 28 s each on 16 vCPUs (AMD EPYC, Intel Xeon).", "melt, quench and vibrations of the glass with PET-MAD, 6 runs (112 atoms): 2,454 to 3,212 s each on 4 vCPUs (AMD EPYC).", "r²SCAN relaxation of the glass in our DFT code, 6 runs (112 atoms): 98 to 473 s each on 16 vCPUs (AMD EPYC, Intel Xeon).", "levels of the glass in our DFT code, once with HSE06 and twice with dielectric-dependent PBE0, 6 runs (112 atoms): 279 to 484 s each on 16 vCPUs (AMD EPYC, Intel Xeon).", "melt and quench of the film with PET-MAD, 16 runs (124 atoms): 737 to 2,290 s each on 4 vCPUs (AMD EPYC, Intel Xeon).", "relaxation of the sheet on the film with PET-MAD and D3, 16 runs (160 atoms): 264 to 735 s each on 4 vCPUs (AMD EPYC, Intel Xeon).", "r²SCAN+rVV10 relaxation of the stack in our DFT code, 16 runs (160 atoms): 63 to 152 s each on 16 vCPUs (AMD EPYC, Intel Xeon)."]}